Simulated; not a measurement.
{"formula": "Sr2CoRhO6", "space_group": "C2/m", "property": "band gap", "method": {"name": "HSE06, without phonons or spin–orbit coupling", "program": "dft", "known_error": "In our tests HSE06 and r²SCAN disagreed on which magnets are half-metals, as on Co₂MnSi and Co₂FeSi, and we have no test of one spin's gap against measurement."}, "notes": ["HSE06 exaggerates a metal's splitting of the spins, and can make a half-metal of one that really has no such gap, or no moments.", "The calculation keeps the crystal's symmetry, so it could miss a gap that needs orbitals or charges to order, or atoms to pair.", "Spin–orbit coupling, which is left out, can open a gap in a partly filled 4d or 5d shell.", "An atomic sphere holds only a third to three quarters of a 4d or 5d ion's spin.", "The remaining notes are on the crystal's structure and ground state.", "r²SCAN+U can choose the wrong magnetic order, or give one to a crystal that really has none."], "caution": "The crystal's structure or ground state is in some doubt; see the notes after the results.", "values": {"band_gap_eV": 0.0, "gap_of_one_spin_eV": 3.23, "sizes_of_the_largest_moments_within_atomic_spheres_μB": {"Co": 3.01, "Rh": 1.06, "O": 0.25}}, "structure": {"cell": {"a": 9.454, "b": 5.559, "c": 5.615, "beta": 126.04}, "sites": [["Sr", "4i", 0.2499, 0, 0.7499], ["Co", "2a", 0, 0, 0], ["Rh", "2d", 0, 0.5, 0.5], ["O", "4i", 0.2451, 0, 0.2001], ["O", "8j", 0.0236, 0.2546, 0.28]], "relaxed_in": "r²SCAN+U (U = 2.3 eV on Co)", "starting_structure": "a calculated one from the Alexandria database"}, "ground_state": {"method": "r²SCAN+U", "program": "dft", "energy_above_hull_meV_per_atom": 0, "band_gap_eV": 0.0, "magnetic_order": "ferromagnetic", "kind_of_order_is_decided_in_this_method": false}, "notes_on_the_results": {"notes": ["It is a half-metal in HSE06: the majority spin has a gap of 3.23 eV, with the Fermi level about 0.8 eV above the gap's lower edge.", "In r²SCAN+U it is a half-metal too.", "The remaining notes are on the crystal's structure and ground state.", "The crystal's relaxation began in space group P2_1/c with 20 atoms in the primitive cell, and ended within 0.03 Å of the higher symmetry of space group C2/m.", "The crystal comes out as a metal with its U, which suits insulators: a U favours moments, and an order of charges or orbitals that would open a gap can be missed.", "The ground state leaves out spin–orbit coupling, which is strong on Rh, and can change or remove the moments, and with them the order and any gap."]}, "run_times": {"this_property": ["HSE06 single point with band energies, 2 runs (10 atoms, 5×5×5 k-mesh, bands at 12 k-points, spin-polarised): 42 to 69 s each on 16 vCPUs.", "PBEsol+U single point, 5 runs (10 atoms, 3×3×3 k-mesh, spin-polarised): 6 to 8 s each on 4 vCPUs (Intel Xeon), summing to 34 s.", "PBEsol+U search for the lowest filling of the orbitals (10 atoms, 3×3×3 k-mesh, spin-polarised, light settings): 40 s on 4 vCPUs (Intel Xeon).", "Together these used 35 vCPU-minutes."]}}